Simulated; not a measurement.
{"formula": "Na4PbCe3S8", "space_group": "R-3m", "property": "orbital make-up of the electronic states", "method": {"name": "r²SCAN, with Löwdin's projections of the states", "program": "our DFT code", "known_error": "In our tests on 61 crystals, our DFT code and VASP agreed within 0.05 eV on a centre and 1 point on a share nine times in ten, but another choice of orbitals often changes a share by 10 to 60% of itself, and typically moves a centre by 0.1 eV, or by 0.3 for an early metal's d and 0.7 for a metal's p."}, "notes": ["Our DFT code projects the states on free atoms' orbitals, made orthogonal by Löwdin's method, and our own script averages over energy, so counts and shares are approximate.", "A shell's centre is the mean energy of the middle 80% of its filled states, over all its element's atoms, and its marks are the means around their 10% and 90% points. Its count includes its share of the bonds, so a formally empty shell has one too.", "Energies are from the Fermi level, and states are counted down to −12 eV, or −17 for Pb 6s, Pb 6p, Ce 5d and S 3p. A shell may have gaps between its marks, so its centre is a mean and needn't be a level. Weight in a distant band can pull a mark far out, and the centre too.", "Densities of states are of both spins, and are converged to about 5%, except beside narrow peaks and in dips. Those at the Fermi level are averaged over about 0.1 eV, so beside a steep edge they take in its tail.", "Most metals' empty p shells aren't projected on, so their neighbours' counts and shares take in part of that weight.", "The d shell of Ce is wide enough to take in part of the neighbours' states, so its weight in the filled states and at the Fermi level can be too high.", "These states are calculated without spin–orbit coupling, which would split Ce 4f and Pb 6p.", "The remaining notes are on the crystal's structure and ground state.", "r²SCAN leaves the 4f electron of trivalent Ce at the Fermi level, which can make an insulator a metal. A partly filled 4f shell has several states in r²SCAN, and a calculation can end in one that is up to 0.1 eV per atom above the lowest.", "r²SCAN can give a metal moments that are too large, or that the real one lacks, and can choose the wrong order."], "caution": "The crystal's structure or ground state is in some doubt; see the notes after the results.", "values": {"filled_shells": {"Pb 6s": {"electrons_per_atom": 1.9, "centre_eV": -6.71, "lower_mark_eV": -9.6, "upper_mark_eV": -0.9}, "Pb 6p": {"electrons_per_atom": 1.5, "centre_eV": null, "lower_mark_eV": null, "upper_mark_eV": -2.4}, "Ce 5d": {"electrons_per_atom": 1.9, "centre_eV": null, "lower_mark_eV": null, "upper_mark_eV": -2.0}, "Ce 4f": {"electrons_per_atom": 1.1, "centre_eV": -0.63, "lower_mark_eV": -2.3, "upper_mark_eV": 0.0}, "S 3p": {"electrons_per_atom": 4.8, "centre_eV": -2.47, "lower_mark_eV": -3.6, "upper_mark_eV": -1.6}}, "states_at_the_fermi_level_per_eV_per_atom": 0.93, "mean_states_per_eV_per_atom_in_ranges_from_the_fermi_level": {"−1.5 to 0 eV": 0.2, "−0.3 to 0 eV": 0.42, "0 to 0.3 eV": 0.21, "0 to 1.5 eV": 1.0}, "shares_at_the_fermi_level_percent": {"Ce 4f": 99}, "states_at_the_fermi_level_per_eV_per_atom_of_its_element": {"Pb 6s": 0.001, "Pb 6p": 0.003, "Ce 5d": 0.007, "Ce 4f": 4.94, "S 3p": 0.004}}, "structure": {"cell": {"a": 8.302, "c": 19.775}, "sites": [["Na", "3a", 0, 0, 0], ["Na", "9e", 0.5, 0, 0], ["Pb", "3b", 0, 0, 0.5], ["Ce", "9d", 0.5, 0, 0.5], ["S", "6c", 0, 0, 0.2447], ["S", "18h", 0.1596, 0.8404, 0.0887]], "relaxed_in": "r²SCAN", "starting_structure": "a calculated one from the Alexandria database"}, "ground_state": {"method": "r²SCAN", "program": "our DFT code", "energy_above_hull_meV_per_atom": 2, "magnetic_order": "ferrimagnetic", "kind_of_order_is_decided_in_this_method": false}, "notes_on_the_results": {"notes": ["Part of Pb 6p lies far down, among the s bands, which pull its lower mark down to −12.0 eV, and can pull its centre too, which comes out at −4.29 eV, so neither is given as a value.", "Part of Ce 5d lies far down, among the s bands, which pull its lower mark down to −12.2 eV, and can pull its centre too, which comes out at −3.97 eV, so neither is given as a value.", "Within 1.5 eV of the Fermi level the density of states, per eV and atom and averaged over about 0.1 eV, is highest (4.52) at +1.45 eV. Unaveraged, it is under 0.002, as in a gap or a very light band, from about +0.04 to +0.74 eV.", "The remaining notes are on the crystal's structure and ground state.", "The magnetic order is undecided, since the lowest states are too close to rank with confidence.", "The magnetic order is in doubt, since the runs that ranked the orders may have filled the orbitals differently.", "The ground state's Fermi level lies less than 0.1 eV above a gap of about 0.5 eV, with 2 electrons between them for every 16 atoms, and less than 0.1 eV below a gap of about 0.7 eV, with 1 hole between them for every 16 atoms."]}, "run_times": {"this_property": ["Our DFT code, r²SCAN single point with density of states (16 atoms, 6×6×6 k-mesh, 10×10×10 k-mesh for the density of states, spin-polarised): 6.4 min on 16 vCPUs (Intel Xeon)."]}}